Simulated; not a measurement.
{"material": "amorphous AlPO₄ on 4H-SiC", "family": "amorphous insulators on GaN and silicon carbide", "design": {"channel": "4H-SiC", "host": "P", "guest": "Al", "share": 0.5, "nitrogen": 0}, "what": "one cell of amorphous AlPO₄", "formula": "Al19O76P19", "method": "Quenched from the melt with the learned potential PET-MAD, which also gave the vibrations, and relaxed with its cell in r²SCAN (our DFT code). The gap with vibrations is from one snapshot, so its difference from the gap at rest is noisy. A gap is at Γ. It passes over one filled level for every 20 anions, and up to as many empty ones that are spread over fewer than ten atoms. The optical permittivity is from r²SCAN in VASP.", "check_against_measurements": {"summary": "Barriers for holes were compared with 18 photoemission values from three groups, mostly of simple oxides on GaN. A change of insulator within one group's values was 0.63 eV off, against 1.03 eV for predicting no change, but among the metal oxides alone it was hardly better than predicting no change. Barriers for electrons failed the same check (1.6 eV off, no better than no change), and oxynitrides, the interface's own dipole and the other properties are unchecked.", "properties": {"barrier for holes": {"bar": "missed, with an error in a change of 0.63 eV, where 0.5 was allowed and predicting no change gives 1.03", "least_change_taken_as_resolved": "0.65 eV"}}, "failed": {"barrier for electrons": "an error in a change of 1.63 eV, against a bar of 0.50 and 1.60 for predicting no change"}}, "known_limit": "Against 12 measured cases on GaN and SiC, ten of this method's conduction edges were within about 0.8 eV, as often high as low. MgO's was about 3 eV too low, and that of an oxide of Al and Ti 1.5 eV too high. So a change in the barrier for electrons between insulators was no better than predicting none.", "caveats": ["By our own rule, a cell is partly crystallised if its cations' strongest Bragg peak is over half a perfect crystal's. Glassy ones have 0.15 to 0.4 of it, and some lie between.", "The hybrid's gaps of these glasses can miss those of real films by about 2 eV either way. Silica's is 9.9 eV against a measured 8.9 (Afanas'ev and Stesmans, 2000), and MgO's barriers on GaN are 2.3 eV for holes and 0.1 for electrons, against a measured 1.2 and 2.8 (Supardan and colleagues, 2019)."], "quench_ps": 13.8, "partly_crystallised": false, "density_g_cm3": 2.174, "optical_permittivity_zz": 2.093, "gap_ev": {"r2scan": 5.167, "hse06": 6.233, "dielectric_dependent_pbe0": 9.313, "dielectric_dependent_pbe0_with_vibrations": 8.807}, "cations": {"Al": {"anions_around": 4.158, "median_bond_angstrom": 1.772}, "P": {"anions_around": 4.0, "median_bond_angstrom": 1.521}}, "largest_force_left_ev_angstrom": 0.017, "structure_from_learned_potential": {"lattice_angstrom": [[12.146, 0.0, 0.0], [0.0, 12.146, 0.0], [0.0, 0.0, 12.146]], "sites_fractional": [["O", 0.4708, 0.811, 0.0135], ["Al", 0.7672, 0.532, 0.3157], ["O", 0.3666, 0.7952, 0.2134], ["O", 0.5385, 0.4101, 0.897], ["Al", 0.0483, 0.8984, 0.4105], ["O", 0.2866, 0.9791, 0.2339], ["O", 0.0998, 0.5519, 0.3337], ["O", 0.7509, 0.4701, 0.1868], ["P", 0.1921, 0.6531, 0.8067], ["O", 0.9516, 0.1992, 0.9915], ["O", 0.1773, 0.8686, 0.087], ["Al", 0.4115, 0.7065, 0.1025], ["O", 0.965, 0.5887, 0.4803], ["P", 0.3349, 0.0278, 0.6929], ["O", 0.1318, 0.6962, 0.6931], ["O", 0.3341, 0.8633, 0.4022], ["Al", 0.1624, 0.7256, 0.045], ["P", 0.1699, 0.1677, 0.8029], ["O", 0.4805, 0.2141, 0.9236], ["P", 0.8111, 0.7371, 0.6255], ["O", 0.3212, 0.9172, 0.7461], ["O", 0.1309, 0.0656, 0.136], ["O", 0.2644, 0.6717, 0.4125], ["O", 0.8014, 0.0277, 0.0633], ["O", 0.3525, 0.7608, 0.5747], ["P", 0.9257, 0.6907, 0.1561], ["O", 0.2858, 0.663, 0.0569], ["O", 0.0406, 0.8681, 0.7569], ["P", 0.0491, 0.79, 0.6617], ["O", 0.4502, 0.0619, 0.6673], ["O", 0.533, 0.1376, 0.3756], ["P", 0.6919, 0.0262, 0.1218], ["O", 0.341, 0.3634, 0.8885], ["O", 0.7311, 0.3916, 0.7647], ["O", 0.4678, 0.297, 0.7388], ["O", 0.9153, 0.6141, 0.2757], ["O", 0.8572, 0.2387, 0.7043], ["Al", 0.3868, 0.7877, 0.7149], ["P", 0.8106, 0.9504, 0.4999], ["O", 0.9103, 0.4178, 0.0722], ["O", 0.085, 0.0939, 0.7483], ["P", 0.2169, 0.0993, 0.4907], ["P", 0.8092, 0.4899, 0.0787], ["O", 0.3211, 0.452, 0.454], ["Al", 0.8534, 0.5092, 0.5369], ["Al", 0.5195, 0.1931, 0.6546], ["O", 0.4034, 0.2926, 0.3393], ["O", 0.6559, 0.8142, 0.9205], ["O", 0.7356, 0.4811, 0.9812], ["O", 0.1644, 0.2871, 0.7711], ["O", 0.7214, 0.148, 0.8827], ["Al", 0.066, 0.1076, 0.0136], ["O", 0.036, 0.7493, 0.3739], ["O", 0.5018, 0.6291, 0.1747], ["P", 0.5706, 0.8792, 0.9827], ["Al", 0.9968, 0.9935, 0.8083], ["O", 0.8621, 0.0362, 0.8025], ["O", 0.6301, 0.9129, 0.0965], ["O", 0.114, 0.3786, 0.9735], ["Al", 0.6593, 0.4772, 0.8572], ["Al", 0.2369, 0.5391, 0.365], ["O", 0.6494, 0.1501, 0.6589], ["Al", 0.6335, 0.7402, 0.7956], ["P", 0.1641, 0.9526, 0.1785], ["O", 0.3181, 0.47, 0.2617], ["O", 0.2648, 0.0195, 0.5852], ["O", 0.1744, 0.1495, 0.9268], ["O", 0.4528, 0.2413, 0.532], ["O", 0.0449, 0.6756, 0.1193], ["O", 0.309, 0.6938, 0.7932], ["O", 0.0765, 0.8454, 0.5553], ["O", 0.8249, 0.0184, 0.6011], ["P", 0.8504, 0.3585, 0.7399], ["Al", 0.8501, 0.0932, 0.9406], ["O", 0.7549, 0.786, 0.7226], ["O", 0.9384, 0.724, 0.6554], ["O", 0.7757, 0.6249, 0.5894], ["O", 0.8508, 0.6162, 0.0802], ["O", 0.9105, 0.9535, 0.4231], ["P", 0.3936, 0.4237, 0.3532], ["O", 0.5405, 0.9875, 0.9259], ["Al", 0.5427, 0.6161, 0.3077], ["Al", 0.5918, 0.1262, 0.9408], ["O", 0.2877, 0.1236, 0.7637], ["Al", 0.9789, 0.3434, 0.969], ["O", 0.6973, 0.968, 0.4474], ["Al", 0.6052, 0.0151, 0.348], ["O", 0.6776, 0.6353, 0.3364], ["O", 0.1844, 0.2082, 0.5278], ["O", 0.8819, 0.8003, 0.1739], ["O", 0.5072, 0.4733, 0.3532], ["P", 0.3737, 0.8953, 0.2815], ["O", 0.8071, 0.8185, 0.5267], ["O", 0.3324, 0.1122, 0.4149], ["P", 0.4566, 0.3228, 0.8621], ["O", 0.7033, 0.0284, 0.2454], ["O", 0.6383, 0.6034, 0.8081], ["O", 0.4685, 0.7018, 0.4092], ["O", 0.617, 0.1197, 0.0851], ["P", 0.4324, 0.195, 0.42], ["O", 0.9214, 0.3782, 0.842], ["O", 0.8026, 0.4505, 0.422], ["Al", 0.2021, 0.396, 0.8672], ["O", 0.0913, 0.9118, 0.2686], ["O", 0.9959, 0.0012, 0.9506], ["Al", 0.7732, 0.1199, 0.7185], ["O", 0.1299, 0.7067, 0.9012], ["O", 0.5215, 0.7955, 0.7333], ["O", 0.1858, 0.5293, 0.8036], ["P", 0.0085, 0.6296, 0.372], ["O", 0.487, 0.9445, 0.2951], ["O", 0.1403, 0.0214, 0.4328], ["P", 0.3598, 0.7415, 0.4532], ["O", 0.8963, 0.4325, 0.6479]]}, "structure_after_r2scan": {"lattice_angstrom": [[12.039, -0.14, -0.056], [-0.14, 11.864, 0.1], [-0.056, 0.1, 12.395]], "sites_fractional": [["O", 0.4622, 0.8235, 0.0151], ["Al", 0.7665, 0.5128, 0.32], ["O", 0.3579, 0.7885, 0.2142], ["O", 0.5471, 0.4467, 0.8649], ["Al", 0.0399, 0.8991, 0.4109], ["O", 0.2794, 0.9752, 0.2387], ["O", 0.0875, 0.5431, 0.3669], ["O", 0.7698, 0.4326, 0.2022], ["P", 0.1624, 0.6509, 0.8042], ["O", 0.9613, 0.197, 0.9806], ["O", 0.1619, 0.8602, 0.1003], ["Al", 0.4035, 0.7096, 0.0985], ["O", 0.942, 0.6146, 0.4868], ["P", 0.3555, 0.0254, 0.6916], ["O", 0.0804, 0.6723, 0.6994], ["O", 0.3425, 0.859, 0.4011], ["Al", 0.1509, 0.7186, 0.0438], ["P", 0.1882, 0.162, 0.8019], ["O", 0.5059, 0.2422, 0.9076], ["P", 0.7775, 0.7471, 0.6235], ["O", 0.3678, 0.914, 0.7472], ["O", 0.136, 0.0676, 0.1284], ["O", 0.2652, 0.6677, 0.4348], ["O", 0.8085, 0.0293, 0.0583], ["O", 0.3861, 0.7622, 0.5732], ["P", 0.9211, 0.6791, 0.1602], ["O", 0.2791, 0.6653, 0.0465], ["O", 0.0511, 0.8672, 0.7514], ["P", 0.0224, 0.7846, 0.6644], ["O", 0.4611, 0.0771, 0.6503], ["O", 0.5305, 0.1439, 0.3611], ["P", 0.6979, 0.0383, 0.1132], ["O", 0.3551, 0.3805, 0.8803], ["O", 0.7453, 0.3919, 0.7773], ["O", 0.4687, 0.3155, 0.7238], ["O", 0.9126, 0.6075, 0.2827], ["O", 0.8758, 0.2464, 0.7108], ["Al", 0.3887, 0.7686, 0.7178], ["P", 0.8022, 0.9578, 0.4949], ["O", 0.924, 0.4104, 0.0732], ["O", 0.0998, 0.0902, 0.7466], ["P", 0.2248, 0.0866, 0.5019], ["P", 0.8143, 0.4654, 0.0918], ["O", 0.3223, 0.4443, 0.4602], ["Al", 0.8405, 0.5183, 0.5447], ["Al", 0.5295, 0.2137, 0.6442], ["O", 0.3815, 0.2857, 0.3366], ["O", 0.6453, 0.8326, 0.9153], ["O", 0.7314, 0.4445, 0.003], ["O", 0.1844, 0.2847, 0.7716], ["O", 0.734, 0.1452, 0.8736], ["Al", 0.0758, 0.1063, 0.0054], ["O", 0.0426, 0.7515, 0.3648], ["O", 0.4967, 0.6291, 0.1652], ["P", 0.5618, 0.8942, 0.9804], ["Al", 0.0052, 0.991, 0.8041], ["O", 0.8704, 0.0331, 0.7937], ["O", 0.6257, 0.9267, 0.0904], ["O", 0.1306, 0.3688, 0.9755], ["Al", 0.6877, 0.4838, 0.87], ["Al", 0.2281, 0.5351, 0.3868], ["O", 0.6601, 0.1747, 0.6616], ["Al", 0.6341, 0.7298, 0.8135], ["P", 0.1549, 0.9533, 0.1819], ["O", 0.2962, 0.4729, 0.2735], ["O", 0.2707, 0.0044, 0.5969], ["O", 0.1904, 0.1403, 0.9232], ["O", 0.4673, 0.2531, 0.5173], ["O", 0.0386, 0.6582, 0.1218], ["O", 0.2657, 0.7158, 0.7727], ["O", 0.0474, 0.8284, 0.5539], ["O", 0.8163, 0.0242, 0.5952], ["P", 0.865, 0.3678, 0.7455], ["Al", 0.8605, 0.0859, 0.9324], ["O", 0.6993, 0.8003, 0.6986], ["O", 0.8969, 0.7502, 0.6794], ["O", 0.7524, 0.6276, 0.5921], ["O", 0.8384, 0.5993, 0.0949], ["O", 0.9043, 0.9591, 0.4226], ["P", 0.3804, 0.4197, 0.3527], ["O", 0.5321, 0.0059, 0.9251], ["Al", 0.5397, 0.6088, 0.2942], ["Al", 0.6031, 0.1411, 0.9311], ["O", 0.3057, 0.1152, 0.7667], ["Al", 0.9919, 0.3444, 0.9673], ["O", 0.6913, 0.9793, 0.4373], ["Al", 0.6045, 0.0223, 0.3326], ["O", 0.6776, 0.619, 0.3192], ["O", 0.1948, 0.1979, 0.5372], ["O", 0.8813, 0.7926, 0.1701], ["O", 0.4972, 0.4649, 0.3401], ["P", 0.3707, 0.8914, 0.2791], ["O", 0.7896, 0.8225, 0.5202], ["O", 0.3402, 0.0999, 0.4283], ["P", 0.4695, 0.3475, 0.8436], ["O", 0.7054, 0.0409, 0.2349], ["O", 0.7161, 0.6206, 0.8445], ["O", 0.4704, 0.6923, 0.3993], ["O", 0.6326, 0.1386, 0.0719], ["P", 0.4332, 0.195, 0.4159], ["O", 0.9411, 0.393, 0.8426], ["O", 0.796, 0.445, 0.4367], ["Al", 0.2124, 0.3956, 0.8675], ["O", 0.0751, 0.9321, 0.2712], ["O", 0.0017, 0.997, 0.944], ["Al", 0.7805, 0.1275, 0.7189], ["O", 0.1075, 0.6966, 0.9039], ["O", 0.4998, 0.7131, 0.7751], ["O", 0.1778, 0.5257, 0.8041], ["P", 0.0003, 0.633, 0.381], ["O", 0.4852, 0.9462, 0.2824], ["O", 0.1461, 0.007, 0.4456], ["P", 0.3709, 0.7374, 0.4554], ["O", 0.8999, 0.449, 0.6533]]}, "run_times": ["r²SCAN and HSE06 on the channel's crystal in our DFT code (8 atoms): 8 s on 16 vCPUs (Intel Xeon).", "melt, quench and vibrations of the glass with PET-MAD, 6 runs (114 atoms): 1,860 to 2,666 s each on 4 vCPUs (AMD EPYC, Intel Xeon).", "r²SCAN relaxation of the glass in our DFT code, 6 runs (114 atoms): 264 to 468 s each on 16 vCPUs (AMD EPYC, Intel Xeon).", "levels of the glass in our DFT code, once with HSE06 and twice with dielectric-dependent PBE0, 6 runs (114 atoms): 201 to 422 s each on 16 vCPUs (AMD EPYC).", "melt and quench of the insulator on the channel with PET-MAD, 10 runs (288 atoms): 722 to 8,036 s each on 16 vCPUs (AMD EPYC, Intel Xeon).", "r²SCAN relaxation of the stack in our DFT code, 10 runs (384 atoms): 205 to 614 s each on 16 vCPUs (AMD EPYC, Intel Xeon)."]}